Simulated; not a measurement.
{"formula": "LaGaSi", "space_group": "P3m1", "property": "orbital make-up of the electronic states", "method": {"name": "r²SCAN, with Löwdin's projections of the states", "program": "our DFT code", "known_error": "In our tests on 61 crystals, our DFT code and VASP agreed within 0.05 eV on a centre and 1 point on a share nine times in ten, but another choice of orbitals often changes a share by 10 to 60% of itself, and typically moves a centre by 0.1 eV, or by 0.3 for an early metal's d and 0.7 for a metal's p."}, "notes": ["Our DFT code projects the states on free atoms' orbitals, made orthogonal by Löwdin's method, and our own script averages over energy, so counts and shares are approximate.", "A shell's centre is the mean energy of the middle 80% of its filled states, over all its element's atoms, and its marks are the means around their 10% and 90% points. Its count includes its share of the bonds, so a formally empty shell has one too.", "Energies are from the Fermi level, and states are counted down to −12 eV, or −17 for La 5d, Ga 4s, Ga 4p and Si 3p. A shell may have gaps between its marks, so its centre is a mean and needn't be a level. Weight in a distant band can pull a mark far out, and the centre too.", "Densities of states are of both spins, and are converged to about 5%, except beside narrow peaks and in dips. Those at the Fermi level are averaged over about 0.1 eV, so beside a steep edge they take in its tail.", "The rest of the states lies in shells that aren't named, such as most elements' outer s, or in no orbital, as between the atoms. Most metals' empty p shells aren't projected on, so their neighbours' counts and shares take in part of that weight.", "The d shell of La is wide enough to take in part of the neighbours' states, so its weight in the filled states and at the Fermi level can be too high.", "The f shell of La is empty in the free atom, so its count is mixed in from other states, and its weight in the filled states and at the Fermi level depends much on the projection."], "caution": "The crystal's structure or ground state is in some doubt; see the notes after the results.", "values": {"filled_shells": {"La 5d": {"electrons_per_atom": 2.2, "centre_eV": -2.38, "lower_mark_eV": -7.6, "upper_mark_eV": -0.6}, "La 4f": {"electrons_per_atom": 0.1, "centre_eV": -1.98, "lower_mark_eV": -5.7, "upper_mark_eV": -0.3}, "Ga 4s": {"electrons_per_atom": 1.0, "centre_eV": -7.68, "lower_mark_eV": -10.2, "upper_mark_eV": -3.9}, "Ga 4p": {"electrons_per_atom": 2.1, "centre_eV": -3.54, "lower_mark_eV": -8.6, "upper_mark_eV": -1.2}, "Si 3p": {"electrons_per_atom": 2.8, "centre_eV": -3.43, "lower_mark_eV": -7.1, "upper_mark_eV": -1.7}}, "states_at_the_fermi_level_per_eV_per_atom": 0.24, "mean_states_per_eV_per_atom_in_ranges_from_the_fermi_level": {"−1.5 to 0 eV": 0.4, "−0.3 to 0 eV": 0.15, "0 to 0.3 eV": 0.4, "0 to 1.5 eV": 0.64}, "shares_at_the_fermi_level_percent": {"La 5d": 37, "Ga 4p": 18, "Si 3p": 15, "La 4f": 14, "Ga 4s": 6, "the rest": 11}, "states_at_the_fermi_level_per_eV_per_atom_of_its_element": {"La 5d": 0.26, "La 4f": 0.1, "Ga 4s": 0.04, "Ga 4p": 0.13, "Si 3p": 0.11}}, "structure": {"cell": {"a": 4.162, "c": 4.53}, "sites": [["La", "1a", 0, 0, 0], ["Ga", "1b", "1/3", "2/3", 0.4551], ["Si", "1c", "2/3", "1/3", 0.5363]], "relaxed_in": "r²SCAN", "starting_structure": "a calculated one from the Alexandria database"}, "ground_state": {"method": "r²SCAN", "program": "our DFT code", "energy_above_hull_meV_per_atom": 10, "magnetic_order": "none"}, "notes_on_the_results": {"notes": ["Within 1.5 eV of the Fermi level the density of states, per eV and atom and averaged over about 0.1 eV, is highest (1.13) at the upper end of that range. Within 1.5 eV of the Fermi level it is lowest (0.13) at −0.20 eV.", "The remaining notes are on the crystal's structure and ground state.", "The crystal lies 10 meV per atom above another structure of this formula, one from the Materials Project in space group I4_1md."]}, "run_times": {"this_property": ["Our DFT code, r²SCAN single point with density of states (3 atoms, 800 k-points, 4,860-point k-mesh for the density of states): 27 s on 4 vCPUs (AMD EPYC)."]}}